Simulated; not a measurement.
{"formula": "Eu2NiH6", "space_group": "I4/mmm", "property": "Bader charges", "method": {"name": "r²SCAN, with Bader's analysis of the density", "program": "our DFT code", "known_error": "In our tests on over 100 crystals, our DFT code's and VASP's mean charges of an element differed by 0.01 e in the median, and by about 0.3 e at most, in perchlorates, where our DFT code's match a calculation with all the electrons."}, "notes": ["Sites are numbered by element in the order of the structure's list, and are given only where an element's atoms differ by 0.05 e or more.", "A Bader charge is not an oxidation state: in a salt it's usually smaller, and in an alloy it also counts how the atoms share the space.", "Our own script averages the atoms' charges, and gives any maximum of the density on a bond between two like atoms of a non-metal or metalloid to those atoms.", "Electrons between the atoms, as in an electride, count as an atom's unless the density has a maximum there.", "The remaining notes are on the crystal's structure and ground state.", "r²SCAN puts Eu's filled 4f levels too high, which narrows the gap of a compound of divalent Eu or closes it, and its volume can be 5% too small.", "r²SCAN can choose the wrong magnetic order in a metal."], "values": {"mean_charges_e": {"Eu": 1.5, "Ni": 0.14, "H": -0.53}, "charges_of_unlike_sites_e": {"H1": -0.44, "H2": -0.66, "H3": -0.48}, "mean_basin_volumes_Å3": {"Eu": 17.7, "Ni": 12.2, "H": 7.0}}, "structure": {"cell": {"a": 3.641, "c": 13.509}, "sites": [["Eu", "4e", 0, 0, 0.3587], ["Ni", "2a", 0, 0, 0], ["H", "4c", 0, 0.5, 0], ["H", "4d", 0, 0.5, 0.25], ["H", "4e", 0, 0, 0.116]], "relaxed_in": "r²SCAN", "starting_structure": "a calculated one, made by putting other elements into a structure from the Materials Project or the Crystallography Open Database and relaxing it with the learned potential PET-OMat"}, "ground_state": {"method": "r²SCAN", "program": "our DFT code", "energy_above_hull_meV_per_atom": 0, "magnetic_order": "ferromagnetic"}, "run_times": {"this_property": ["Our DFT code, r²SCAN single point with Bader charges (9 atoms, 1,024 k-points, spin-polarised): 44 s on 4 vCPUs (Intel Xeon)."]}}